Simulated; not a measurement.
{"formula": "MgCN2", "space_group": "R-3m", "property": "point defect", "of": {"defect": "S on N's site"}, "method": {"name": "HSE06 supercell at one k-point, with the atoms held where r²SCAN left them after a search in PBEsol, and corrected for its size", "program": "VASP 6.6.1, with our DFT code for the band gap and the permittivities, and pydefect 0.10.1 for the correction", "known_error": "Twenty donors' levels were 0.13 eV from measured ones on average, but the eight deeper than 0.1 eV were 0.3 off and the worst 1.2."}, "notes": ["Charges from +1 to −3 were calculated, in a supercell of 60 atoms whose images lie 9.5 Å apart. There, at one mean-value k-point, away from Γ, VASP relaxed 16 defect structures with PBEsol, and then, with r²SCAN, the best at each charge that the defect held. A relaxation stops, often at its first step in the second functional, once it is predicted to gain under 4 meV more in the first or 8 meV in the second, and that gain is counted. One that runs out of steps may have up to 50 meV left. The size correction (after Kumagai and Oba) uses a static permittivity of 6.1 to 12.1 by axis.", "Only the nearest neighbours are listed, so longer bonds may be left out.", "The remaining notes are on the crystal's structure and ground state.", "The gap in r²SCAN is typically 20 to 30% too narrow, by our tests."], "caution": "Some of these results are doubtful; see the notes after them.", "values": {"host_band_gap_eV": 5.08, "stable_charges": [1, 0, -1, -2, -3], "transition_levels": [{"charges": "+1/0", "above_valence_band_eV": 2.87, "below_conduction_band_eV": 2.21}, {"charges": "0/-1", "above_valence_band_eV": 3.05, "below_conduction_band_eV": 2.03}, {"charges": "-1/-2", "above_valence_band_eV": 4.2, "below_conduction_band_eV": 0.88}, {"charges": "-2/-3", "above_valence_band_eV": 4.9, "below_conduction_band_eV": 0.18}]}, "structure": {"cell": {"a": 3.264, "c": 14.125}, "sites": [["Mg", "3a", 0, 0, 0], ["C", "3b", 0, 0, 0.5], ["N", "6c", 0, 0, 0.4134]], "relaxed_in": "r²SCAN", "starting_structure": "a calculated one from the Materials Project"}, "ground_state": {"method": "r²SCAN", "program": "our DFT code", "energy_above_hull_meV_per_atom": 0, "magnetic_order": "none"}, "notes_on_the_results": {"notes": ["VASP then ran HSE06 on five of the defect's structures and on the perfect cell, with the atoms held. Those are the states that were stable in r²SCAN or might become so, and the hybrid hasn't tested any other charge. The valence-band top is the perfect cell's highest level, moved by r²SCAN's step from its k-point to the true top, and the gap of 5.1 eV is HSE06's by our DFT code.", "As the Fermi level rises through the gap, the defect's charge goes from +1 to 0, then −1, then −2, then −3. (+1/0) lies 2.87 eV above the valence-band top and 2.21 eV below the conduction-band bottom. (0/−1) lies 3.05 eV above the valence-band top and 2.03 eV below the conduction-band bottom. (−1/−2) lies 4.20 eV above the valence-band top and 0.88 eV below the conduction-band bottom. (−2/−3) lies 4.90 eV above the valence-band top and 0.18 eV below the conduction-band bottom.", "Counting from the valence-band top, the study from r²SCAN's energies, in the same gap, has (+1/0) at 2.81 eV; (0/−1) at 3.19 eV; (−1/−2) at 4.17 eV; (−2/−3) at 5.06 eV.", "At a charge of +1, it has 1 C at 1.57 Å, where N had 1 C at 1.22 Å. At a charge of 0, with one unpaired electron and 71% of the atoms' spin on one C and one N, it has 1 C at 1.68 Å and 3 Mg at 2.40 to 2.43 Å, where N had 1 C at 1.22 Å and 3 Mg at 2.20 Å. At a charge of −1, it has 1 C at 1.76 Å and 3 Mg at 2.40 Å, where N had 1 C at 1.22 Å and 3 Mg at 2.20 Å, and one C atom has moved 1.0 Å away from the defect's site. At a charge of −2, with one unpaired electron and 61% of the atoms' spin on one C and one N, it has 1 C at 1.78 Å and 3 Mg at 2.37 to 2.41 Å, where N had 1 C at 1.22 Å and 3 Mg at 2.20 Å, and one C atom has moved 1.1 Å away from the defect's site. At a charge of −3, it has 1 C at 1.88 Å and 3 Mg at 2.38 to 2.41 Å, where N had 1 C at 1.22 Å and 3 Mg at 2.20 Å, and one C atom has moved 1.3 Å off its site.", "At a charge of +1, HSE06 leaves a force of 0.9 eV/Å, net of any in the perfect cell, on an atom, so that state might gain up to some tenths of an eV by relaxing.", "At a charge of −3 at least one starting structure didn't settle, or rearranged the whole cell, and is left out. That near the conduction-band bottom, and at so high a charge, (−2/−3) may not lie in the gap at all, given the error of the correction for the cell's size.", "The charge 0 is stable by only 0.09 eV, which is within this method's error, so it may not be stable at all. In the study in r²SCAN, the last electron at a charge of −2 and −3 is bound hardly more deeply, if at all, than one that traps itself in the perfect crystal, which gains 0.82 eV with its self-interaction avoided. So it may belong or pass to the host, and those charges may not be stable. HSE06 often makes so wide a gap too narrow, by a few tenths of an eV or, in the widest, by over 2 eV, so levels may lie further from one edge or both than is given, and one just inside the true gap may be missed.", "The remaining notes are on the crystal's structure and ground state.", "Learned potentials relaxed some other structures of this formula and put them higher, and DFT didn't calculate them, so one may still be lower."]}, "run_times": {"this_property": ["Our DFT code, r²SCAN single point (4 atoms, 196 k-points): 2 s on 4 vCPUs (AMD EPYC).", "Our DFT code, HSE06 single point with band energies (4 atoms, 108 k-points, bands at 3 k-points): 5 s on 16 vCPUs (AMD EPYC).", "Our DFT code, r²SCAN single point with band energies (4 atoms, 392 k-points, bands at 4 k-points): 2 s on 4 vCPUs (AMD EPYC).", "Our DFT code, r²SCAN DFPT Γ-point phonons, permittivity and Born charges with their ground state (4 atoms, 196 k-points, 196-point k-mesh for the density and further k-points of its own for the field's response): 5 s on 4 vCPUs (AMD EPYC).", "pydefect, finite-size charge corrections, 21 runs: 2 s each on 4 vCPUs (AMD EPYC), summing to 42 s.", "Its runs, timed or not, include those on the perfect crystal, and the semilocal search for the defect's structures."]}}